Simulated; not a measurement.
{"formula": "Na2LuMoO4(PO4)", "space_group": "Ibca", "property": "point defect", "of": {"defect": "Na on Lu's site"}, "method": {"name": "r²SCAN supercell at one k-point, searched from several starting structures in PBEsol, corrected for its size, and set against HSE06's band edges", "program": "VASP 6.6.1, with our DFT code for the band edges and the permittivity, and pydefect 0.10.1 for the correction", "known_error": "This sort of defect wasn't checked systematically, but donors' levels deeper than 0.1 eV were 0.4 eV from measured ones on average, and anion vacancies' 0.6 eV, and localised holes were up to 0.8 eV too deep; formation energies were 0.5 eV off for Schottky and Frenkel pairs, nearly all in halides, and a like calculation of neutral oxygen vacancies was 0.8 eV off."}, "notes": ["Charges from +2 to −2 were calculated, in a supercell of 104 atoms whose images lie 11.3 Å apart. There, at one mean-value k-point, away from Γ, VASP relaxed 17 defect structures with PBEsol, and then, with r²SCAN, the best at each charge that the defect held. A relaxation stops, often at its first step in the second functional, once it is predicted to gain under 4 meV more in the first or 8 meV in the second, and that gain is counted. One that runs out of steps may have up to 50 meV left. The size correction (after Kumagai and Oba) uses a static permittivity of 6 to 26 by axis.", "Only the nearest neighbours are listed, so longer bonds may be left out. In such a compound of Mo, HSE06's gap may be too wide as well as too narrow, and the levels' depths err with it. The edges' error also passes into the formation energies of charged states, and of those with a shallow or localised carrier.", "The remaining notes are on the crystal's structure and ground state.", "In a wide-gap oxide of Ti, V, Nb, Ta, Mo or W, the gap in r²SCAN is typically 0 to 15% below the measured edge of absorption, by our tests."], "caution": "Some of these results are doubtful; see the notes after them.", "values": {"host_band_gap_eV": 5.71, "stable_charges": [0, -1, -2], "further_charges_may_be_stable": true, "transition_levels": [{"charges": "0/-1", "above_valence_band_eV": null, "below_conduction_band_eV": null}, {"charges": "-1/-2", "above_valence_band_eV": 2.33, "below_conduction_band_eV": 3.38, "kind": "hole localised at the defect"}], "formation_energy_with_fermi_level_at_valence_band_top_eV": {"0": null, "-1": 4.19, "-2": 6.52}, "formation_energy_with_fermi_level_in_mid_gap_eV": 0.81, "growth_for_these_energies": {"favours_the_defect": "most", "chemical_potentials_from_elements_at_0_K_eV": {"Na": -3.0, "Lu": -9.27}, "in_equilibrium_with": ["the phases into which the crystal would decompose, in its place", "O₂ gas at 1000 K and 1 bar", "solid LuPO₄ from the Materials Project", "solid Na₂MoO₄ from the Materials Project", "solid Na₂Mo₂O₇ from the Materials Project", "solid Na₄P₂O₇ from the Materials Project"]}, "opposite_growth": {"chemical_potentials_from_elements_at_0_K_eV": {"Na": -1.52, "Lu": -5.03}, "in_equilibrium_with": ["the phases into which the crystal would decompose, in its place", "solid LuPO₄ from the Materials Project", "solid Na₂MoO₄ from the Materials Project", "solid Lu₅Mo₂O₁₂ (structure by analogy)", "solid NaMo₄O₆ from the Materials Project", "solid Na₃Lu(PO₄)₂ (structure by analogy)"], "adds_to_formation_energy_eV": 2.76}, "unpaired_electrons": {"-1": 1, "-2": 0}, "capture_of_a_carrier": {"charge_before": -1, "captures": "electron", "zero_phonon_line_eV": 3.38, "relaxation_energy_eV": 1.23, "mean_phonon_energy_meV": 79, "huang_rhys_factor": 15.5, "classical_barrier_to_nonradiative_capture_eV": 0.95, "emission_peak_if_radiative_eV": 2.16, "emission_width_at_300_K_eV": 0.77}}, "structure": {"cell": {"a": 6.772, "b": 11.962, "c": 17.936}, "sites": [["Na", "16f", 0.0077, 0.0588, 0.1536], ["Lu", "8d", 0.25, 0.3207, 0], ["Mo", "8e", 0, 0.25, 0.3239], ["P", "8d", 0.25, 0.0676, 0], ["O", "16f", 0.0387, 0.1296, 0.7701], ["O", "16f", 0.0728, 0.1482, 0.0069], ["O", "16f", 0.214, 0.2278, 0.3802], ["O", "16f", 0.2402, 0.009, 0.5684]], "relaxed_in": "r²SCAN", "starting_structure": "a calculated one from the Materials Project"}, "ground_state": {"method": "r²SCAN", "program": "our DFT code", "energy_above_hull_meV_per_atom": 19, "magnetic_order": "none"}, "notes_on_the_results": {"notes": ["Aligned by the mean electrostatic potential, HSE06's valence-band top lies 0.80 eV below r²SCAN's, and its conduction-band bottom 0.37 eV above r²SCAN's, whose gap is 4.55 eV with the supercell's settings. Unless it is said below, a deep level stays put while those edges move, so its depth changes by that edge's shift.", "The level (0/−1) isn't given: a further hole may well be held like the one before it, but this method can't show how deeply. At the level (−1/−2) the hole is localised on a pair of O that were 2.54 Å apart. Its energy is taken from the orbital that it empties, in the distorted cell with that orbital filled, since r²SCAN would spread it out, and moves with the valence-band top from r²SCAN to HSE06. It isn't known whether the defect can turn positive.", "At a charge of −2, it has 8 O at 2.27 to 2.52 Å, where Lu had 8 O at 2.22 to 2.39 Å, and 2 Na atoms have moved 0.7 Å towards the defect's site. At a charge of −1 the defect has the localised hole. It is shared by two O, which close from 2.54 to 2.39 Å and hold 58% and 33% of its orbital.", "These energies put the crystal 19 meV per atom above its competing phases of other formulas, which is within the functional's error, so it is taken as level with them, which narrows the chemical potentials' range or fixes them.", "At a charge of −1 the defect can capture an electron from the conduction-band bottom, which frees 3.38 eV. The atoms then move, by 2.8 amu^½ Å in mass-weighted distance, and give 1.23 eV to phonons, so the emission peaks at 2.16 eV. Of that relaxation, 0.39 eV is the correction for the cell's size, mostly for the ions' polarisation beyond it. The motion and its forces are only those within the cell. By the forces that set off that motion, the phonons' mean energy is 79 meV, and so the Huang–Rhys factor is 15. That makes the band 0.73 eV wide at half its height in the cold, and 0.77 eV at 300 K. The two states' parabolas cross 0.95 eV up, which is the classical barrier to capture without light. Any error in HSE06's gap passes into these energies. Stiff modes rule the phonons' mean energy, so the Huang–Rhys factor is a lower bound. The electron is taken from its band's edge, though by this method it first traps itself in this crystal, by 1.40 eV, which would lower the zero-phonon line by as much. In our tests in GaN, this method's emission peaks were 0.15 to 0.9 eV too low.", "These further numbers aren't settled. States at a charge of +1 and 0 aren't counted, since this method can't put a further, loosely held hole on the same footing as the trapped first one. If they are counted, then by r²SCAN's own states, at +2, +1, 0, −1 and −2, without the trapped one, (+1/0) lies 0.96 eV above the valence-band top, and (0/−1) lies 1.11 eV above the valence-band top.", "By this method a hole also traps itself in the perfect crystal, by 0.95 eV, so no more than the rest of its depth binds it to the defect.", "These numbers aren't settled, and are only for information. With the Fermi level at the valence-band top, the formation energy came out at 3.99 eV or less at a charge of 0. A bound isn't a run's energy, but that of the next charge with a weakly bound carrier added.", "O₂ is taken as no richer than at 1000 K and 1 bar, and all else is at 0 K. With the Fermi level less than 2.45 eV below the conduction-band bottom its energy is below zero, so it would form until it had pushed the Fermi level back."]}, "run_times": {"this_property": ["Our DFT code, r²SCAN single point (52 atoms, 16 k-points): 37 s on 4 vCPUs (Intel Xeon).", "Our DFT code, HSE06 single point with band energies (52 atoms, 16 k-points, bands at 2 k-points): 4.6 min on 32 vCPUs (Intel Xeon).", "Our DFT code, r²SCAN single point with band energies (52 atoms, 45 k-points, bands at 4 k-points): 22 s on 16 vCPUs (Intel Xeon).", "Our DFT code, r²SCAN DFPT Γ-point phonons, permittivity and Born charges with their ground state (52 atoms, 16 k-points, further k-points of its own for the field's response): 9.2 min on 16 vCPUs (Intel Xeon).", "pydefect, finite-size charge corrections, 26 runs: 2 to 5 s each on 4 vCPUs (AMD EPYC), summing to 78 s.", "Its runs, timed or not, include those on the perfect crystal, and any on an element, but not those behind its hull of competing phases."]}}